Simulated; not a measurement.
{"material": "amorphous Si₇₇Ca₂₃ oxynitride with 18% N", "nominal_atomic_percent": {"Ca": 8.77, "N": 11.14, "O": 50.75, "Si": 29.35}, "how_its_cells_were_made": "The learned potential PET-MAD-S 1.6 cooled 6 melts of about 101 atoms (starting temperature 3900 to 4400 K) at 85 to 96 K/ps, with its pressure corrected to DFT's, to 45% of their starting temperature, and then to 300 K in a few ps. VASP, in r²SCAN+rVV10 without spin, then relaxed each glass's atoms and volume at 0 K. Springs kept the hot anions from pairing. So fast a quench leaves more disorder than a real glass has, and the composition may really crystallise or unmix.", "cell": "Number 6 of 6. One cell's values scatter about the glass's.", "atoms_in_the_cell": {"Ca": 9, "N": 12, "O": 51, "Si": 30}, "structure": {"method": "A learned potential's quench, last relaxed in r²SCAN+rVV10 by our DFT code.", "cubic_cell_side_angstrom": 11.148, "positions_angstrom": {"Ca": [[9.13, 11.06, 7.0], [2.21, 8.9, 10.66], [6.86, 3.34, 5.99], [9.59, 3.12, 1.81], [0.03, 9.26, 2.3], [7.27, 9.07, 2.32], [5.81, 4.25, 2.84], [4.8, 8.81, 4.15], [3.7, 5.44, 10.06]], "N": [[0.54, 11.1, 3.81], [4.69, 5.73, 1.37], [1.29, 8.59, 8.47], [1.36, 2.01, 11.0], [9.26, 7.03, 4.17], [4.1, 4.09, 4.43], [2.16, 6.59, 0.61], [8.7, 5.77, 10.42], [0.42, 10.68, 6.67], [0.72, 2.09, 2.18], [3.38, 2.27, 9.09], [0.18, 4.49, 0.74]], "O": [[10.05, 0.95, 0.6], [9.9, 7.37, 8.63], [10.86, 7.24, 6.42], [6.33, 10.52, 3.77], [5.38, 1.86, 4.54], [3.62, 0.3, 10.48], [0.88, 5.85, 8.19], [5.64, 4.46, 9.65], [4.99, 8.53, 1.91], [1.36, 0.07, 9.16], [6.91, 6.98, 0.94], [8.12, 1.59, 2.2], [1.56, 4.9, 5.12], [3.62, 6.45, 5.73], [5.34, 0.51, 8.39], [0.49, 8.61, 4.48], [7.77, 6.99, 6.28], [10.55, 4.36, 6.39], [2.75, 1.64, 3.98], [8.76, 5.46, 2.01], [4.68, 7.57, 10.56], [3.54, 2.3, 6.4], [1.34, 3.24, 7.73], [8.09, 4.9, 7.86], [2.78, 6.2, 3.26], [9.2, 10.17, 2.26], [10.43, 4.56, 3.72], [7.01, 4.17, 0.76], [3.49, 4.61, 7.69], [3.06, 10.46, 7.46], [0.42, 2.51, 4.84], [8.74, 8.58, 10.75], [8.43, 10.5, 8.9], [2.73, 4.02, 1.5], [7.66, 10.83, 0.35], [7.36, 4.96, 4.49], [4.28, 6.92, 8.35], [7.42, 1.06, 5.81], [6.81, 7.11, 8.75], [11.09, 6.74, 2.26], [5.77, 2.0, 10.62], [6.55, 7.48, 3.97], [5.11, 10.75, 5.9], [10.92, 7.23, 10.98], [5.22, 9.06, 7.85], [6.31, 9.23, 10.05], [9.65, 9.53, 5.35], [8.0, 3.18, 9.82], [5.82, 5.42, 6.85], [1.1, 10.54, 0.83], [10.3, 4.01, 8.94]], "Si": [[4.68, 1.26, 9.66], [1.47, 10.17, 7.85], [0.22, 4.41, 7.81], [3.07, 5.67, 1.72], [0.17, 10.19, 5.12], [8.81, 4.48, 9.28], [1.12, 1.49, 3.74], [4.28, 5.91, 7.12], [7.63, 6.56, 4.7], [6.2, 0.44, 4.94], [8.73, 0.33, 1.43], [0.55, 6.12, 0.78], [9.51, 7.3, 10.18], [0.26, 7.39, 7.95], [2.95, 3.07, 7.68], [7.79, 5.65, 0.69], [3.03, 5.35, 4.61], [6.51, 3.44, 10.46], [7.14, 6.17, 7.51], [5.52, 8.07, 9.14], [4.66, 10.5, 7.44], [1.33, 3.3, 1.04], [9.93, 5.97, 3.05], [0.19, 4.07, 5.0], [7.8, 9.85, 10.18], [3.85, 2.49, 4.79], [2.28, 1.17, 9.9], [10.25, 8.01, 5.16], [5.24, 7.26, 0.97], [0.52, 0.89, 0.88]]}}, "density": {"method": "The volume that VASP's r²SCAN+rVV10 gave after the learned potential's quench.", "known_error": "It was 4% from the measured density (root mean square) in 45 oxide glasses and dense films.", "g_per_cm3": 2.62}, "thermal_conductivity": {"method": "Calculated by the harmonic theory of Allen and Feldman, in r²SCAN+rVV10 without spin, by our plane-wave PAW DFT code. That relaxed the cell's atoms again at its volume, to 0.003 eV/Å, and found its force constants by perturbation theory, at 500 eV and Γ. They were interpolated to 4×4×4 wavevectors, with the long-ranged forces of the Born charges. A mode's diffusivity sums its couplings to the others by the heat flux, and we gave that sum's delta function a Gaussian's standard deviation of 1.4 meV, which is four spacings of the lower half of the modes. The modes have Bose–Einstein statistics, and the structure is frozen at every temperature. Anharmonicity, the long free paths of sound waves, any electrons' heat and a film's interfaces are left out.", "known_error": "It usually reads low, and it failed its check on films. For about 55 bulk oxide glasses at room temperature, it gave a median 0.8 of the measured value, and 0.65 to 1.1 for eight in ten. About a quarter of those were measured as diffusivities, which we multiplied by our own heat capacities. For 19 oxide and nitride films the median was 0.8 too, but that range was 0.5 to 1.6, and it predicted the changes between one laboratory's films no better than assuming none. In–Zn and In–Ga–Zn oxides read 0.45 to 0.75, and no oxide of Hf or Zr could be checked. Other temperatures are nearly unchecked, and the cold values can be much lower still, as Si₃N₄'s was at 100 K.", "at_300_k_w_per_m_k": 0.862, "along_x_y_and_z_at_300_k_w_per_m_k": [0.84, 0.864, 0.881], "by_temperature_w_per_m_k": {"100 K": 0.422, "150 K": 0.594, "200 K": 0.714, "250 K": 0.799, "300 K": 0.862, "400 K": 0.947, "500 K": 1.0, "600 K": 1.03}}, "dielectric_response": {"method": "Perturbation theory in r²SCAN+rVV10 by our DFT code, on a shifted 2×2×2 mesh, with the ions' part from the harmonic modes at Γ. One soft mode can dominate that part in a cell.", "known_error": "These weren't themselves checked against measurements. In 356 oxide cells both constants were a median 2% above those of a method in VASP, whose static constant erred by about 25% against measured oxides. That one was 1.6 to 1.8 times too high for five of nine films with much La or Zr, and only 0.4 to 0.6 of the four highest measured constants, those of Nb₂O₅, SrTa₂O₆, LaLuO₃ and a bismuth borate.", "electronic_dielectric_constant": 2.69, "static_dielectric_constant": 7.21, "mean_born_charges_e": {"Ca": 2.36, "N": -2.11, "O": -1.77, "Si": 3.14}}, "run_times": ["r²SCAN+rVV10 relaxation, perturbation theory with a field and Allen–Feldman sums in our DFT code (102 atoms): 440 s on 16 vCPUs (AMD EPYC)."]}